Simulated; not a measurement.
{"material": "Fm-3m InTe(100) on Pm-3n Cr₃Si(100)", "family": "joints between two conductors", "design": {"substrate": "Cr3Si", "film": "InTe", "fit": 1}, "method": "One abrupt interface between two stoichiometric slabs in vacuum, at 0 K, with the film strained to the substrate. Indices are on the axes of each space group's standard setting. Each crystal was relaxed beforehand in r²SCAN+rVV10 in VASP. The learned potential PET-MAD ranked its faces and endings, and with D3 chose the arrangement, and but for magnetic metals and some other magnets set the film's thinning and inner displacements and each slab's far face, which DFT holds as they are. r²SCAN+rVV10 in our DFT code (PAW, 480 eV, dipole correction) relaxed up to 6 Å on each side of the interface, and the same atoms of each slab alone, for up to three pairs of endings. The values are those of the pair with the highest work of separation less the cost of its two cuts, which is the potential's less what the bare slabs gain in DFT.", "check_against_measurements": {"summary": "The works were compared with published values for 30 pairs. The 6 pairs of solid elements, whose values rest on estimated surface energies, were 0.27 J/m² off (root mean square), but the 24 of a metal on a carbide, nitride or boride, mostly measured as liquid drops and then raised by 28% (the median by which the solid metals' calculated surface energies exceed their liquids' measured surface tensions), were 1.3 J/m² too high on average, and their differences hardly beat predicting none (1.15 against 1.26 J/m²). The work functions of 41 faces, nearly all of elements, were 0.31 eV off, and 0.11 eV too low on average. Works between other compounds, and the distance, are unchecked. About a fifth of the library was added after this comparison: most of its magnets, ordered alloys and semimetals, every crystal of over 24 atoms, and those with Pr, Nd or a noble gas.", "properties": {"work of separation": {"bar": "missed, with an error in a change of 1.18 J/m², against a bar of 0.45 and 1.44 for predicting no change", "least_change_taken_as_resolved": "1.45 J/m²"}, "contact potential": {"bar": "missed, with an error in a change of 0.41 eV, against a bar of 0.30 and 0.82 for predicting no change", "least_change_taken_as_resolved": "0.45 eV"}}}, "warnings": ["Nothing tests how far the two crystals would react in time, or whether this interface could be grown. Other faces, endings or oxygen contents can give very different values."], "substrate": {"formula": "Cr3Si", "space_group": "Pm-3n", "lattice_lengths_A": [4.466, 4.466, 4.466], "face": "(100)", "cells_in_the_ending": 1, "outer_planes_before_relaxing": "Cr, Cr₂Si at 1.1 Å, Cr at 2.2 Å", "on_the_relaxed_bare_face": "each element's outermost atom lies at a depth of 0.0 Å for Cr and 0.9 Å for Si", "bare_work_function_eV": 4.09}, "film": {"formula": "InTe", "space_group": "Fm-3m", "lattice_lengths_A": [6.197, 6.197, 6.197], "face": "(100)", "cells_in_the_ending": 1, "outer_planes_before_relaxing": "InTe, InTe at 3.1 Å", "on_the_relaxed_bare_face": "each element's outermost atom lies at a depth of 0.0 Å for Te and 0.3 Å for In", "note": "The lattice lengths are the unstrained crystal's, and the bare levels the strained film's.", "bare_work_function_eV": 4.56}, "fit": "1 cell of InTe(100) on 1 of Cr₃Si(100), with [01-1] along [010], in 19.9 Å² and 32 atoms; the film is strained by +1.9% and +1.9% in the plane and −0.9% along its normal", "values": {"work_of_separation_J_per_m2": 2.61, "shortest_distance_across_A": 2.65, "contact_potential_eV": 0.47}, "standard_errors": {}, "definitions": {"work_of_separation_J_per_m2": "The energy to part the interface into two relaxed slabs, with the film still strained.", "shortest_distance_across_A": "The shortest distance between an atom of the substrate and one of the film.", "contact_potential_eV": "The film's work function less the substrate's, on the bare faces that join."}, "search": ["the learned potential PET-MAD, with D3's dispersion, relaxed 32 placings of 2 pairs of endings, and has a work of separation of 2.46 J/m² for this one", "Cr₃Si ends, before relaxing and in one cell of its face, in Cr, Cr₂Si at 1.1 Å, Cr at 2.2 Å", "InTe ends, before relaxing and in one cell of its face, in InTe, InTe at 3.1 Å"], "other_endings": ["in the same DFT with Cr₃Si ending in Cr₂Si, Cr at 1.1 Å, Cr₂Si at 2.2 Å, which ranks 0.94 J/m² behind: contact potential −0.24 eV and work of separation 1.73 J/m², with a bare work function of 4.80 eV for Cr₃Si and Te–Cr nearest across (its joined cell's furthest atom, of In, moved 0.40 Å)"], "bonding": "shortest distance across 2.65 Å (Te–Cr, the film's atom first); contacts within 1.17 times their covalent radii and 0.7 Å of both atoms' shortest: Te–Cr 20.1 per nm² at 2.65–2.82 Å, In–Si 5.0 per nm² at 2.80 Å, In–Cr 10.0 per nm² at 2.84 Å", "structure": {"cell_A": [[4.466, 0.0, 0.0], [0.0, 4.466, 0.0], [0.0, 0.0, 38.4]], "symbols": "Cr Cr Si Cr Cr Cr Si Cr Cr Cr Si Cr Cr Cr Si Cr Cr Cr Si Cr Cr Cr Si Cr In Te In Te In Te In Te", "substrate_atoms": 24, "positions_from_the_learned_potential_A": [[2.23, 1.04, 7.81], [2.23, 3.42, 7.81], [4.46, 0.0, 7.57], [0.0, 2.23, 8.58], [1.09, 0.0, 9.86], [3.37, 0.0, 9.86], [2.23, 2.23, 9.9], [0.0, 2.23, 10.93], [2.23, 1.11, 12.08], [2.23, 3.36, 12.08], [4.47, 0.0, 12.08], [0.0, 2.23, 13.18], [1.12, 0.0, 14.3], [3.35, 0.0, 14.3], [2.23, 2.23, 14.3], [0.0, 2.23, 15.39], [2.23, 1.12, 16.52], [2.23, 3.34, 16.52], [4.46, 0.0, 16.54], [0.0, 2.23, 17.68], [1.2, 0.0, 18.7], [3.27, 0.0, 18.71], [2.23, 2.24, 18.78], [4.47, 2.24, 19.83], [4.45, 0.02, 30.6], [2.22, 2.26, 30.83], [2.22, 2.26, 27.75], [4.45, 0.02, 27.58], [4.45, 0.01, 24.53], [2.22, 2.25, 24.5], [2.24, 2.24, 21.6], [0.01, 0.01, 21.23]], "relaxed_positions_A": [[2.23, 1.04, 7.81], [2.23, 3.42, 7.81], [4.46, 0.0, 7.57], [0.0, 2.23, 8.58], [1.09, 0.0, 9.86], [3.37, 0.0, 9.86], [2.23, 2.23, 9.9], [0.0, 2.23, 10.93], [2.23, 1.11, 12.08], [2.23, 3.36, 12.08], [4.47, 0.0, 12.08], [0.0, 2.23, 13.18], [1.12, 0.0, 14.3], [3.35, 0.0, 14.3], [2.23, 2.23, 14.3], [-0.0, 2.23, 15.4], [2.23, 1.12, 16.54], [2.23, 3.34, 16.54], [4.47, 0.0, 16.55], [-0.0, 2.23, 17.67], [1.18, 0.0, 18.73], [3.29, 0.0, 18.73], [2.23, 2.23, 18.81], [4.47, 2.23, 19.86], [4.45, 0.01, 30.72], [2.22, 2.25, 30.94], [2.22, 2.25, 27.86], [4.45, 0.02, 27.7], [4.46, 0.0, 24.58], [2.23, 2.24, 24.52], [2.23, 2.24, 21.61], [-0.0, 0.0, 21.29]], "largest_force_eV_per_A": 0.006}, "run_times": ["structure search with the learned potential PET-MAD and D3 (32 atoms): 118 s on 16 vCPUs (Intel Xeon).", "r²SCAN+rVV10 relaxation of a slab in our DFT code, 5 runs (8 to 32 atoms): 27 to 168 s each on 16 vCPUs (AMD EPYC).", "r²SCAN+rVV10 single point of a slab in our DFT code, 5 runs (8 to 32 atoms): 6 to 64 s each on 16 vCPUs (AMD EPYC, Intel Xeon)."]}